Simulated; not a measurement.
{"formula": "AgSb3S6", "space_group": "P2_1/m", "property": "orbital make-up of the electronic states", "method": {"name": "r²SCAN, with Löwdin's projections of the states", "program": "our DFT code", "known_error": "In our tests on 61 crystals, our DFT code and VASP agreed within 0.05 eV on a centre and 1 point on a share nine times in ten, but another choice of orbitals often changes a share by 10 to 60% of itself, and typically moves a centre by 0.1 eV, or by 0.3 for an early metal's d and 0.7 for a metal's p."}, "notes": ["Our DFT code projects the states on free atoms' orbitals, made orthogonal by Löwdin's method, and our own script averages over energy, so counts and shares are approximate.", "A shell's centre is the mean energy of the middle 80% of its filled states, over all its element's atoms, and its marks are the means around their 10% and 90% points. Its count includes its share of the bonds, so a formally empty shell has one too.", "Energies are from the Fermi level, and states are counted down to −12 eV, or −17 for Sb 5s, Sb 5p and S 3p. A shell may have gaps between its marks, so its centre is a mean and needn't be a level. Weight in a distant band can pull a mark far out, and the centre too.", "Densities of states are of both spins, and are converged to about 5%, except beside narrow peaks and in dips. Those at the Fermi level are averaged over about 0.1 eV, so beside a steep edge they take in its tail.", "The rest of the states lies in shells that aren't named, such as most elements' outer s, or in no orbital, as between the atoms. Most metals' empty p shells aren't projected on, so their neighbours' counts and shares take in part of that weight.", "These states are calculated without spin–orbit coupling, which would split Sb 5p."], "structure": {"cell": {"a": 9.78, "b": 3.754, "c": 13.164, "beta": 99.4}, "sites": [["Ag", "2e", 0.0238, 0.25, 0.1357], ["Sb", "2e", 0.132, 0.25, 0.6], ["Sb", "2e", 0.421, 0.25, 0.3197], ["Sb", "2e", 0.6683, 0.25, 0.9443], ["S", "2e", 0.1509, 0.25, 0.9833], ["S", "2e", 0.406, 0.25, 0.6026], ["S", "2e", 0.5118, 0.25, 0.1561], ["S", "2e", 0.7713, 0.25, 0.7855], ["S", "2e", 0.8694, 0.25, 0.2683], ["S", "2e", 0.868, 0.25, 0.547]], "relaxed_in": "r²SCAN", "starting_structure": "a calculated one from the Alexandria database"}, "values": {"filled_shells": {"Ag 4d": {"electrons_per_atom": 9.7, "centre_eV": -3.55, "lower_mark_eV": -4.8, "upper_mark_eV": -1.9}, "Sb 5s": {"electrons_per_atom": 1.8, "centre_eV": -8.92, "lower_mark_eV": -14.2, "upper_mark_eV": -1.8}, "Sb 5p": {"electrons_per_atom": 2.4, "centre_eV": null, "lower_mark_eV": null, "upper_mark_eV": -1.8}, "S 3p": {"electrons_per_atom": 4.6, "centre_eV": -2.97, "lower_mark_eV": -6.2, "upper_mark_eV": -0.8}}, "states_at_the_fermi_level_per_eV_per_atom": 0.42, "mean_states_per_eV_per_atom_in_ranges_from_the_fermi_level": {"−1.5 to 0 eV": 0.53, "−0.3 to 0 eV": 0.45, "0 to 0.3 eV": 0.33, "0 to 1.5 eV": 0.14}, "shares_at_the_fermi_level_percent": {"S 3p": 68, "Sb 5s": 14, "Ag 4d": 7, "Sb 5p": 7, "the rest": 4}, "states_at_the_fermi_level_per_eV_per_atom_of_its_element": {"Ag 4d": 0.31, "Sb 5s": 0.2, "Sb 5p": 0.095, "S 3p": 0.47}}, "ground_state": {"method": "r²SCAN", "program": "our DFT code", "energy_above_hull_meV_per_atom": 92, "magnetic_order": "none"}, "notes_on_the_results": {"notes": ["Part of Sb 5p lies far down, among the s bands, which pull its lower mark down to −13.3 eV, and can pull its centre too, which comes out at −5.21 eV, so neither is given as a value.", "Within 1.5 eV of the Fermi level the density of states, per eV and atom and averaged over about 0.1 eV, is highest (0.73) at −1.40 eV. Unaveraged, it is under 0.002, as in a gap or a very light band, from about +0.62 to +1.27 eV."]}, "run_times": {"this_property": ["Our DFT code, r²SCAN single point with density of states (20 atoms, 120 k-points, 630-point k-mesh for the density of states): 69 s on 16 vCPUs (AMD EPYC)."]}}